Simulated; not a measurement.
{"formula": "C19H20O", "space_group": "Cmc2_1", "property": "point defect", "of": {"defect": "F on O's site"}, "method": {"name": "r²SCAN+rVV10 supercell at one k-point, searched from several starting structures in PBEsol, relaxed in VASP, given its energies by single points in our DFT code, corrected for its size, and set against HSE06's band edges", "program": "VASP 6.6.1 for the supercells' structures, with our DFT code for their energies, our DFT code for the band edges and the permittivity, and pydefect 0.10.1 for the correction", "known_error": "Twenty donors' levels were 0.15 eV from measured ones on average, but the seven deeper than 0.1 eV were 0.4 off and the worst 1.4; formation energies were 0.5 eV off for Schottky and Frenkel pairs, nearly all in halides, and a like calculation of neutral oxygen vacancies was 0.8 eV off. All those tests but the oxygen vacancies' had VASP's energies for the supercells, and not our DFT code's. The cells weren't relaxed again in our DFT code, which would usually change the energies only slightly. A capture's relaxation and emission peak are more sensitive to that."}, "notes": ["Charges from +1 to −1 were calculated, in a supercell of 160 atoms whose images lie 12.3 Å apart. There, at one mean-value k-point, away from Γ, VASP relaxed eleven defect structures with PBEsol, and then, with r²SCAN+rVV10, the best at each charge that the defect held. A relaxation stops, often at its first step in the second functional, once it is predicted to gain under 4 meV more in the first or 8 meV in the second, and that gain is counted. One that runs out of steps may have up to 50 meV left. The size correction (after Kumagai and Oba) uses a static permittivity of 2.7 to 3.9 by axis.", "The remaining notes are on the crystal's structure and ground state.", "In a crystal of molecules, the gap in r²SCAN+rVV10 was typically 35 to 45% narrower than by G₀W₀ in our tests."], "caution": "Some of these results are doubtful; see the notes after them.", "values": {"host_band_gap_eV": 4.38, "stable_charges": [1, 0], "transition_levels": [{"charges": "+1/0", "above_valence_band_eV": 0.95, "below_conduction_band_eV": 3.43}], "formation_energy_with_fermi_level_at_valence_band_top_eV": {"+1": 0.5, "0": 1.45, "-1": 5.84}, "formation_energy_with_fermi_level_in_mid_gap_eV": 1.45, "growth_for_these_energies": {"chemical_potentials_from_elements_at_0_K_eV": {"F": -3.29, "O": -2.56}, "in_equilibrium_with": ["the phases into which the crystal would decompose, in its place", "elemental C", "solid CH₄ from the Materials Project", "solid H₂O from the Materials Project", "solid (H₃O)F from the Materials Project"]}, "unpaired_electrons": {"+1": 0, "0": 1}, "capture_of_a_carrier": {"charge_before": 1, "captures": "electron", "zero_phonon_line_eV": 3.43, "relaxation_energy_eV": 0.43, "mean_phonon_energy_meV": 83, "huang_rhys_factor": null, "classical_barrier_to_nonradiative_capture_eV": null, "emission_peak_if_radiative_eV": 3.0, "emission_width_at_300_K_eV": 0.46}}, "structure": {"cell": {"a": 13.526, "b": 14.812, "c": 7.113}, "sites": [["C", "4a", 0, 0.1376, 0], ["C", "4a", 0, 0.1933, 0.1802], ["C", "4a", 0, 0.1878, 0.8101], ["C", "4a", 0, 0.2919, 0.7933], ["C", "4a", 0, 0.3194, 0.5855], ["C", "8b", 0.0538, 0.394, 0.0352], ["C", "8b", 0.087, 0.3336, 0.8963], ["C", "8b", 0.092, 0.0769, 1.0014], ["C", "8b", 0.1211, 0.4402, 0.1473], ["C", "8b", 0.1871, 0.3198, 0.8663], ["C", "8b", 0.2215, 0.4259, 0.1174], ["C", "8b", 0.2546, 0.3668, 0.9782], ["H", "4a", 0, 0.147, 0.2999], ["H", "4a", 0, 0.3929, 0.5741], ["H", "8b", 0.0654, 0.2358, 0.1929], ["H", "8b", 0.0653, 0.2931, 0.5145], ["H", "8b", 0.0926, 0.0324, 0.8796], ["H", "8b", 0.0897, 0.0349, 0.127], ["H", "8b", 0.0968, 0.4861, 0.2567], ["H", "8b", 0.1603, 0.1164, 1.0032], ["H", "8b", 0.1666, 0.1427, 0.4582], ["H", "8b", 0.2129, 0.2733, 0.7588], ["H", "8b", 0.2255, 0.0387, 0.704], ["O", "4a", 0, 0.1428, 0.6672]], "relaxed_in": "r²SCAN+rVV10", "starting_structure": "a measured one from the Crystallography Open Database"}, "ground_state": {"method": "r²SCAN+rVV10", "program": "our DFT code", "energy_above_hull_meV_per_atom": 128, "magnetic_order": "none"}, "notes_on_the_results": {"notes": ["Aligned by the mean electrostatic potential, HSE06's valence-band top lies 0.31 eV below r²SCAN+rVV10's, and its conduction-band bottom 0.36 eV above r²SCAN+rVV10's, whose gap is 3.71 eV with the supercell's settings. Unless it is said below, a deep level stays put while those edges move, so its depth changes by that edge's shift.", "The formation energies and levels are from single points in our DFT code with r²SCAN+rVV10, at the same k-point, on the structures that VASP relaxed: the perfect cell's and the defect's at charges of +1, 0 and −1. The elements' energies are our DFT code's too, as the chemical potentials are. The structures, the spins, the orbitals that decide which states count and the relaxation that follows a capture are VASP's. So are r²SCAN's own gap and band edges above, and the energy by which the perfect crystal traps a carrier, which therefore compares only roughly with the energies here.", "No negative state was found to be stable in the gap (though the crossing (0/−1) lies only 0.01 eV inside the conduction band).", "At a charge of +1, it has 1 C at 1.33 Å, where O had 1 C at 1.22 Å, and lies 0.3 Å off the site. At a charge of 0, with one unpaired electron and 66% of the atoms' spin on one C, it has 1 C at 1.40 Å, where O had 1 C at 1.22 Å.", "By these energies the crystal can't form from H₂ and O₂ at 1000 K and 1 bar (−0.71 eV for H and −1.10 eV for O), so, of the growths that its competing phases allow, the one that needs the least of those gases is taken, whether or not it is the best. These energies put the crystal 128 meV per atom above its competing phases of other formulas, so it is taken as level with them, which narrows the chemical potentials' range or fixes them.", "At a charge of +1 the defect can capture an electron from the conduction-band bottom, which frees 3.43 eV. The atoms then move, by 5.1 amu^½ Å in mass-weighted distance, and give 0.43 eV to phonons, so the emission peaks at 3.00 eV. Of that relaxation, 0.06 eV is the correction for the cell's size, mostly for the ions' polarisation beyond it. The motion and its forces are only those within the cell. By the forces that set off that motion, the phonons' mean energy is 83 meV. That makes the band 0.45 eV wide at half its height in the cold, and 0.46 eV at 300 K. The classical barrier to capture and the Huang–Rhys factor are too sensitive to the small forces that were left on the initial structure to be given. Any error in HSE06's gap passes into these energies. Stiff modes rule the phonons' mean energy, and far softer ones the atoms' motion, so a Huang–Rhys factor made from that energy couldn't be trusted. The electron is taken from its band's edge, though by this method it first traps itself in this crystal, by 0.19 eV, which would lower the zero-phonon line by as much. In our tests in GaN, this method's emission peaks were 0.15 to 0.9 eV too low.", "No growth is in equilibrium with so unstable a crystal. Its own atoms' chemical potentials are on average 0.13 eV higher than those that are used, and one element's may be many times that, which would shift the formation energies, but not the levels.", "Only the nearest neighbours are listed, so longer bonds may be left out. HSE06 often makes so wide a gap too narrow, by a few tenths of an eV or, in the widest, by over 2 eV, so levels may lie further from one edge or both than is given, and one just inside the true gap may be missed. The edges' error also passes into the formation energies of charged states, and of those with a shallow or localised carrier.", "The remaining notes are on the crystal's structure and ground state.", "Its volume ends 7% smaller than in the measured structure from which it began. The calculation leaves out thermal and zero-point expansion."]}, "run_times": {"this_property": ["Our DFT code, r²SCAN single point, 2 runs (80 atoms): 11 s (16 k-points) and 26 s (54 k-points) on 16 vCPUs (AMD EPYC).", "Our DFT code, r²SCAN single point with band energies, 3 runs (80 atoms): from 16 s (16 k-points, bands at 28 k-points) to 32 s (16 k-points, bands at 41 k-points) on 16 vCPUs, summing to 75 s.", "Our DFT code, HSE06 single point with band energies (80 atoms, 8 k-points, bands at 3 k-points): 2.8 min on 32 vCPUs (AMD EPYC).", "Our DFT code, r²SCAN DFPT Γ-point phonons, permittivity and Born charges with their ground state (80 atoms, 16 k-points, further k-points of its own for the field's response): 3.1 min on 16 vCPUs (AMD EPYC).", "pydefect, finite-size charge corrections, 10 runs: 2 to 4 s each on 4 vCPUs (Intel Xeon), summing to 28 s.", "Our DFT code, r²SCAN+rVV10 single point, 4 runs (160 atoms, 1 k-point): from 86 s (charged cell) to 2.3 min (spin-polarised) on 4 vCPUs (Intel Xeon), summing to 6.8 min.", "Our DFT code, r²SCAN+rVV10 single point with band energies (80 atoms, 36 k-points, bands at 4 k-points): 4.0 min on 4 vCPUs (Intel Xeon).", "Its runs, timed or not, include those on the perfect crystal, and any on an element, but not those behind its hull of competing phases."]}}